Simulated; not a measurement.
{"formula": "C20H8NiS12", "space_group": "P-1", "property": "plasma frequency and Fermi velocity", "method": {"name": "r²SCAN+rVV10", "program": "The DFT code and BoltzTraP2 26.3.1", "known_error": "In our tests on 28 metals, its plasma frequencies missed the measured ones by 13% in the median and were mostly too high, most of all in the magnets Fe and FeSn, at 1.7 and 2.6 times the measured."}, "notes": ["BoltzTraP2 interpolated the bands from 12292 irreducible k-points. The sums over the Fermi surface are at 300 K, without spin–orbit coupling. The plasma frequency is Drude's, unscreened. All electrons are taken to have one mean free path λ, which isn't calculated. Correlations that make electrons heavier are left out."], "caution": "Some of these results are doubtful; see the notes after them.", "values": {"plasma_frequency_eV": 0.42, "rms_fermi_velocity_1e5_m_per_s": 1.51, "resistivity_times_mean_free_path_1e-16_ohm_m2": 473, "lowest_plasma_frequency_eV": 0.07, "highest_plasma_frequency_eV": 0.7, "resistivity_times_mean_free_path_along_best_axis_1e-16_ohm_m2": 186, "resistivity_times_mean_free_path_along_worst_axis_1e-16_ohm_m2": null}, "structure": {"cell": {"a": 6.584, "b": 7.155, "c": 12.739, "alpha": 88.09, "beta": 94.53, "gamma": 72.43}, "sites": [["Ni", "1a", 0, 0, 0], ["C", "2i", 0.0184, 0.8643, 0.7775], ["C", "2i", 0.21, 0.9052, 0.7969], ["C", "2i", 0.2038, 0.7991, 0.6051], ["C", "2i", 0.1901, 0.5855, 0.2148], ["C", "2i", 0.2517, 0.754, 0.5051], ["C", "2i", 0.2439, 0.6467, 0.3128], ["C", "2i", 0.4175, 0.3418, 0.7437], ["C", "2i", 0.4716, 0.4033, 0.8412], ["C", "2i", 0.3335, 0.5604, 0.1383], ["C", "2i", 0.5595, 0.3179, 0.6663], ["H", "2i", 0.0382, 0.5579, 0.1977], ["H", "2i", 0.2681, 0.3095, 0.7279], ["H", "2i", 0.3617, 0.4196, 0.9016], ["H", "2i", 0.2908, 0.5128, 0.0622], ["S", "2i", -0.0341, 0.7888, 0.6528], ["S", "2i", 0.1539, 0.1117, 0.1273], ["S", "2i", 0.0769, 0.6864, 0.415], ["S", "2i", 0.2738, -0.0146, 0.9158], ["S", "2i", 0.3762, 0.8698, 0.6953], ["S", "2i", 0.5072, 0.2423, 0.541]], "relaxed_in": "r²SCAN+rVV10", "starting_structure": "a measured one from the Crystallography Open Database"}, "ground_state": {"method": "r²SCAN+rVV10", "program": "dft", "energy_above_hull_meV_per_atom": 231, "magnetic_order": "none"}, "notes_on_the_results": {"notes": ["The plasma frequency is 0.70 eV at 16° from c, 0.21 at 3° from [110] and 0.07 at 23° from [1−10], with a root mean square of 0.42. On their own k-mesh, these sums have 0.042 states per eV and atom at the Fermi level.", "The resistivity times λ is 186 × 10⁻¹⁶ Ω m² at 16° from c, 1100 at 2° from [110] and 12000 at 23° from [1−10], with a harmonic mean of 473. A product of over 999 isn't given as a value, since it is only rough, and the k-mesh's noise can make it far too low.", "A plasma frequency under 0.2 eV may be mostly the k-mesh's noise.", "In this method it has few carriers, whose number rests on a slight overlap of the bands, so these figures are only rough.", "The remaining notes are on the crystal's structure and ground state.", "The crystal's relaxation moved far from the starting structure.", "The ground state's bands, in r²SCAN+rVV10, touch or overlap only slightly, and that functional can close a real gap."]}, "run_times": {"this_property": ["r²SCAN+rVV10 single point with band energies, 23 runs (41 atoms, 90 k-points): from 54 s (bands at 320 k-points) to 7.5 min (bands at 1,366 k-points) on 16 vCPUs, summing to 65 min.", "BoltzTraP2, band interpolation and Boltzmann transport, 4 runs (41 atoms, 3 bands): from 2 s (71 irreducible k-points) to 8 s (1,513 irreducible k-points) on 4 vCPUs (AMD EPYC), summing to 14 s.", "BoltzTraP2, band interpolation and Boltzmann transport, 2 runs (41 atoms, 3 bands): 79 s (4,302 irreducible k-points) and 6.3 min (12,292 irreducible k-points) on 32 vCPUs.", "Together these used 21 vCPU-hours."]}}